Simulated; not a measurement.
{"reaction": "TiCl(OH)3 → Ti(OH)3 + Cl", "what": "Loss of Cl from chlorotrihydroxotitanium as a radical, in the gas", "ligands": {"OH": "hydroxo"}, "about": "Each species is calculated as one uncharged molecule in vacuum, in its lowest form found, whatever its form in a real solid, liquid or vapour. Molecules are chosen to fill series, and some have never been made.", "series": ["Loss of Cl from MCl(OH)3 as a radical, in the gas", "Loss of X from Ti(OH)3X as a radical, in the gas", "Loss of Cl from TiClZ3 as a radical, in the gas", "Loss of Cl from TiClₙ(OH)₄₋ₙ as a radical, in the gas"], "method": {"program": "The DFT code, in Gaussian basis sets, with all electrons and scalar relativity (X2C).", "structures": "Shapes, conformers and spins were searched with the learned potential OrbMol-v2. The lowest few of each spin were then relaxed in PBE0-D3(BJ), which also gave the harmonic vibrations. That used x2c-TZVPPall on C and H, and the energies' basis on other atoms.", "energies": "Single points on those structures, each with a search for lower electronic states, in x2c-TZVPPall (quadruple zeta from K on) with added diffuse functions, and with no counterpoise correction. Open shells are unrestricted, and so is a singlet where that lowers it. Each species has the spin that is lowest in ωB97M-V, which is the main method. ωB97M(2) is a double hybrid. Its second-order term can fail badly for a partly filled d shell, above all in the first row.", "CCSD(T)": "On restricted Hartree–Fock orbitals, in x2c-TZVPPall, plus MP2's change on going to x2c-QZVPPall with added diffuse functions. Hf to Hg instead have cc-pwCVTZ-PP and cc-pwCVQZ-PP, with core potentials. The valence is correlated, with any shells just under it, and the rest is frozen. It isn't extrapolated to a complete basis.", "thermal_terms": "An ideal gas at 1 bar, of rigid rotors with PBE0-D3(BJ)'s unscaled harmonic vibrations. The entropy of modes under about 100 cm⁻¹ is damped by Grimme's formula. Only one conformer counts, so entropies and free energies of floppy molecules are rough. All the methods share these terms, and the spin–orbit shift.", "charges_and_bond_orders": "Intrinsic charges and spin populations come from the DFT code's own form of intrinsic atomic orbitals, and bond orders are Wiberg–Mayer indices in similar orbitals.", "spin_orbit_coupling": "Only degenerate radicals' first-order lowering is counted, from their PBE0 orbitals, or for a free atom from the DFT code's built-in PBE atom."}, "check_against_measurements": "On 30 measured transition metals' bond enthalpies (nearly all to F, Cl or methyl, and none of them to Zr or Hf), ωB97M-V is off by a mean of 18 kJ/mol (4.8%), and passes the marks that were set beforehand. Its changes between like molecules are 23% off, and 47 of the 49 clear ones have the right sign. The other methods' mean errors are PBE0-D3(BJ) 3.7%, r²SCAN-D4 6.2%, ωB97M(2) 5.3%, CCSD(T) 3.8% on 25. CCSD(T)'s leaves out 1 case with a free Cu atom or opposed spins, withheld by a rule made after this check showed that such values can be far off.", "check_of_the_search": "Of 139 random reactions that were searched again, with 2.5 times the effort and other random starts, 0 of 263 species and 2 of 32 saddles came out over 4 kJ/mol lower. The largest fall in a barrier was 41 kJ/mol (13%). The reaction enthalpies moved by a mean of 0.1 kJ/mol (0.04%). That leaves out 1 whose repeat hadn't ended.", "products_less_reactants": {"enthalpy_at_298_K_kJ_per_mol": {"ωB97M-V": 396.1, "PBE0-D3(BJ)": 407.0, "r²SCAN-D4": 437.1, "ωB97M(2)": 407.8, "CCSD(T)": 405.3}, "agreement": "The 5 values agree on its sign. They span 41 kJ/mol, or 10% of ωB97M-V's.", "its_parts_kJ_per_mol": {"ωB97M-V electronic energy": 402.6, "spin–orbit shift": -3.7, "PBE0-D3(BJ) zero-point energy": -6.2, "heating to 298 K": 3.3}, "PBE0-D3(BJ)_entropy_at_298_K_J_per_mol_K": 136, "ωB97M-V_Gibbs_energy_at_1_bar_kJ_per_mol": {"298 K": 356, "500 K": 328, "700 K": 301}, "D3(BJ)_dispersion's_part_of_PBE0's_value_kJ_per_mol": 6.3}, "the_broken_bond_in_PBE0-D3(BJ)": {"ligand": "Cl", "distances_Å": {"Ti–Cl": 2.223}, "bond_order": 0.89, "relaxed_force_constant_N_per_m": 226, "ligand's_intrinsic_charge_e": -0.43, "ligand's_Bader_charge_e": -0.62, "electronic_energy_to_part_the_unrelaxed_fragments_kJ_per_mol": 454, "their_relaxation_afterwards_kJ_per_mol": {"the rest": -40, "the ligand": 0}}, "ceilings_on_the_rate": {"method": "A rough ceiling, as no path was searched: the equilibrium constant, times the rate at which the two products would rejoin if every collision of hard spheres 5 Å across did so, and at most kT/h. A barrier to rejoining, a change of spin or the need to line up makes the real rate lower, perhaps by powers of ten. It's the forward rate alone, in the high-pressure limit, so a small molecule at a reactor's pressure can be far slower, and a surface far faster. The rates aren't checked against measurements, and an error of 10 kJ/mol changes one 8-fold at 300 °C. The methods share their entropies, whose error can be tenfold too, and isn't in the spread.", "200 °C": {"log10_of_the_rate_per_s": {"ωB97M-V": -26.8, "PBE0-D3(BJ)": -28.0, "r²SCAN-D4": -31.3, "ωB97M(2)": -28.0, "CCSD(T)": -27.8}, "spread_across_methods_in_powers_of_ten": 4.5, "in_ωB97M-V": {"set_by": "the products' parting", "ΔH_kJ_per_mol": 396, "log10_of_the_prefactor_of_exp(−ΔH/RT)_per_s": 17.0}}, "300 °C": {"log10_of_the_rate_per_s": {"ωB97M-V": -19.2, "PBE0-D3(BJ)": -20.2, "r²SCAN-D4": -22.9, "ωB97M(2)": -20.2, "CCSD(T)": -20.0}, "spread_across_methods_in_powers_of_ten": 3.7, "in_ωB97M-V": {"set_by": "the products' parting", "ΔH_kJ_per_mol": 397, "log10_of_the_prefactor_of_exp(−ΔH/RT)_per_s": 17.0}}, "400 °C": {"log10_of_the_rate_per_s": {"ωB97M-V": -13.8, "PBE0-D3(BJ)": -14.7, "r²SCAN-D4": -17.0, "ωB97M(2)": -14.7, "CCSD(T)": -14.5}, "spread_across_methods_in_powers_of_ten": 3.2, "in_ωB97M-V": {"set_by": "the products' parting", "ΔH_kJ_per_mol": 397, "log10_of_the_prefactor_of_exp(−ΔH/RT)_per_s": 16.9}}}, "species": [{"species": "TiCl(OH)3", "name": "chlorotrihydroxotitanium", "formula": "H3ClO3Ti", "spin": "singlet", "starts_relaxed": {"by the learned potential": 32, "by DFT, until clearly higher": 4}, "in_PBE0-D3(BJ)": {"bonds_to_the_centre": [{"ligand": "Cl", "count": 1, "distances_Å": {"Ti–Cl": 2.223}, "bond_order": 0.89, "relaxed_force_constant_N_per_m": 226, "ligand's_intrinsic_charge_e": -0.43}, {"ligand": "OH", "count": 3, "distances_Å": {"Ti–O": 1.782}, "bond_order": 1.05, "relaxed_force_constant_N_per_m": 380, "ligand's_intrinsic_charge_e": -0.35}], "angles_degrees": {"Cl–Ti–O": [109], "O–Ti–O": [110]}, "centre's_charge_e": {"intrinsic": 1.49, "Bader": 2.3}, "dipole_moment_D": 3.59, "highest_filled_level_eV": -8.7, "orbital_gap_eV": 6.9, "zero_point_energy_kJ_per_mol": 105.2, "entropy_at_298_K_J_per_mol_K": 370, "strongest_harmonic_infrared_bands_[cm⁻¹,km/mol]": [[282, 134], [445, 426], [757, 135], [797, 447], [3939, 669]], "atoms_Å": "Ti 0.000 0.000 0.000; Cl 0.596 -0.390 2.106; O -1.767 0.210 -0.086; H -2.465 -0.338 -0.445; O 0.806 1.481 -0.577; H 0.478 2.356 -0.779; O 0.487 -1.382 -1.014; H 1.166 -1.482 -1.681"}}, {"species": "Ti(OH)3", "name": "trihydroxotitanium", "formula": "H3O3Ti", "spin": "doublet", "⟨S²⟩_in_ωB97M-V": 0.752, "starts_relaxed": {"by the learned potential": 32, "by DFT, until clearly higher": 5}, "in_PBE0-D3(BJ)": {"bonds_to_the_centre": [{"ligand": "OH", "count": 3, "distances_Å": {"Ti–O": 1.805}, "bond_order": 0.97, "relaxed_force_constant_N_per_m": 327, "ligand's_intrinsic_charge_e": -0.44}], "angles_degrees": {"O–Ti–O": [120]}, "centre's_charge_e": {"intrinsic": 1.33, "Bader": 1.96}, "centre's_intrinsic_spin_population": 1.06, "dipole_moment_D": 0.0, "highest_filled_level_eV": -5.59, "orbital_gap_eV": 4.48, "zero_point_energy_kJ_per_mol": 99.0, "entropy_at_298_K_J_per_mol_K": 341, "strongest_harmonic_infrared_bands_[cm⁻¹,km/mol]": [[166, 58], [309, 401], [364, 291], [780, 557], [3991, 558]], "atoms_Å": "Ti 0.000 0.000 0.000; O 1.693 -0.180 -0.600; H 2.477 -0.719 -0.643; O -0.939 1.493 -0.384; H -0.957 2.343 -0.814; O -0.753 -1.312 0.984; H -1.520 -1.622 1.456"}}, {"species": "Cl", "name": "chlorine atom", "formula": "Cl", "smiles": "[Cl]", "spin": "doublet", "⟨S²⟩_in_ωB97M-V": 0.752}], "run_times": ["search over shapes, conformers and spins, with the learned potential OrbMol-v2, 2 runs (7 to 8 atoms): 36 to 38 s each on 4 vCPUs (AMD EPYC).", "PBE0-D3(BJ) relaxations and vibrations, in the DFT code, 3 runs (1 to 8 atoms): 5 to 514 s each on 4 vCPUs (AMD EPYC, Intel Xeon).", "single points in four functionals, with PBE0's charges and bond orders, in the DFT code, 3 runs (1 to 8 atoms): 7 to 112 s each on 4 vCPUs (AMD EPYC, Intel Xeon).", "CCSD(T) in a triple-zeta basis, and MP2 in a quadruple-zeta one, in the DFT code, 2 runs (7 to 8 atoms): 54 to 132 s each on 8 vCPUs (AMD EPYC).", "CCSD(T) in a triple-zeta basis, and MP2 in a quadruple-zeta one, in the DFT code (1 atoms): 4 s on 4 vCPUs (AMD EPYC).", "PBE0-D3(BJ) single points of the two unrelaxed fragments, in the DFT code (7 atoms): 17 s on 4 vCPUs (AMD EPYC)."]}